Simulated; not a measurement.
{"formula": "Ca4SnS5", "space_group": "I4", "property": "refractive index and optical absorption", "method": {"name": "r²SCAN by independent particles, moved to HSE06's gap, without excitons, local fields, phonons or spin–orbit coupling", "program": "dft", "known_error": "In our tests on 54 crystals with direct gaps over 1.2 eV, it missed the refractive index measured below the gap by 3% on average, while Abbe numbers were about a quarter too high, and absorption near the edge was often only half the measured."}, "notes": ["The onsets share the error of HSE06's gap. In our tests on 150 semiconductors to which it gave 1 to 4 eV, HSE06 missed the measured gap by 0.3 eV on average, and was up to about 1 eV too narrow in ionic ones.", "Coordinates of k are in the reciprocal axes of the conventional cell.", "The remaining notes are on the crystal's structure and ground state.", "The gap in r²SCAN is typically 20 to 30% too narrow, by our tests."], "caution": "Some of these results are doubtful; see the notes after them.", "structure": {"cell": {"a": 9.07, "c": 5.732}, "sites": [["Ca", "8c", 0.1027, 0.3002, 0], ["Sn", "2a", 0, 0, 0.4941], ["S", "2a", 0, 0, 0.0238], ["S", "8c", 0.1028, 0.3054, 0.4988]], "relaxed_in": "r²SCAN", "starting_structure": "a calculated one from the Alexandria database"}, "values": {"refractive_index_at_long_wavelengths": 2.52, "electronic_permittivity": 6.36, "refractive_index_at_589_nm": 3.03, "refractive_index_at_589_nm_by_polarisation": {"across c": 2.58, "along c": 3.79}, "birefringence_at_long_wavelengths": 0.317, "birefringence_at_589_nm": 1.208, "abbe_number": null, "onset_of_direct_absorption_at_1_per_μm_eV": 2.34, "onset_above_band_gap_eV": 0.22, "onset_of_direct_absorption_at_10_per_μm_eV": 2.34, "direct_absorption_at_589_nm_per_μm": 0, "efficiency_of_an_ideal_solar_cell_0.5_μm_thick_by_direct_absorption_percent": 13.9}, "ground_state": {"method": "r²SCAN", "program": "dft", "energy_above_hull_meV_per_atom": 32, "magnetic_order": "none"}, "notes_on_the_results": {"notes": ["Every transition is moved up by 0.30 eV, which makes the least direct gap 2.34 eV, as in HSE06. The band gap in HSE06 is 2.12 eV, and without phonons nothing is absorbed between the two.", "The transition across r²SCAN's least direct gap, at the zone-boundary point k = (0.5, 0, 0.5), is allowed: its Kane energy 2|p|²/m is 5.89 eV, as a mean over polarisations (0.01 across c and 18 along c).", "Some polarisation reaches 1 per μm at 2.34 eV, and at 2.92 eV all of them do, a spread of 0.58 eV. By axis, it is first reached at 2.92 eV across c and 2.34 eV along c.", "Up to 9 eV, the mean ε₂, smoothed by 0.1 eV, has peaks of 7.3 at 2.4 eV and 13 at 5.2 eV.", "The mean index doesn't rise from 656 nm to 486, where it is 2.83 and 2.19, so it has no Abbe number.", "Sunlight (AM1.5G) offers 12.0 mA/cm² above the band gap of 2.12 eV, of which a film 500 nm thick on a mirror, with no reflection at its front, absorbs 8.3 by direct transitions. With only the radiative loss of a perfect absorber with that gap, a film's efficiency would be 13.9%.", "Spin–orbit coupling, which is left out, narrows the least direct gap by 0.06 eV, and may move the onsets by as much."]}, "run_times": {"this_property": ["HSE06 single point with band energies (10 atoms, 45 k-points, bands at 5 k-points): 18 s on 16 vCPUs (AMD EPYC).", "r²SCAN single point with independent-particle optics (10 atoms, 81 k-points, 106 bands, k·p interpolation between the k-points): 48 s on 4 vCPUs (AMD EPYC).", "r²SCAN single point with independent-particle optics (10 atoms, 81 k-points, 1 k-point for the optics, 38 empty bands): 15 s on 4 vCPUs (AMD EPYC).", "Together these used 9.0 vCPU-minutes."]}}